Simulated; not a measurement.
{"formula": "Y2VO4(PO4)", "space_group": "I-4m2", "property": "large polarons", "method": {"name": "r²SCAN, by Fröhlich's model and Feynman's solution of it, from the band masses, the Born charges and the vibrations at Γ", "program": "dft", "known_error": "In our tests on six simple semiconductors and halides, the electrons' coupling lay within 20% of the value that follows from measurements in five (listed by Devreese, arXiv:cond-mat/0004497) and was half of it in CuCl (whose measured phonon we took from memory), and holes, edges of d or f bands and compounds of Pb, Bi or Po weren't tested."}, "notes": ["Masses are in electron masses, at the polar phonons' energy from each band edge, and α is the Fröhlich coupling. The model leaves out short-range forces, which can trap a carrier whatever its α.", "The remaining notes are on the crystal's structure and ground state.", "In our tests on thirteen oxides of pentavalent V, the gap in r²SCAN was from 13% narrower than the measured one to 30% wider, and more often wider."], "caution": "Some of these results are doubtful; see the notes after them.", "structure": {"cell": {"a": 7.03, "c": 6.154}, "sites": [["Y", "2a", 0, 0, 0], ["Y", "2c", 0, 0.5, 0.25], ["V", "2b", 0, 0, 0.5], ["P", "2d", 0, 0.5, 0.75], ["O", "8i", 0.1846, 0, 0.6786], ["O", "8i", 0.3275, 0, 0.0938]], "relaxed_in": "r²SCAN", "starting_structure": "a calculated one, made by putting other elements into a structure from the Materials Project or the Crystallography Open Database and relaxing it with the learned potential PET-OMat"}, "values": {"electron_frohlich_coupling": 3.74, "electron_polaron_binding_meV": 266, "electron_polaron_mass_m_e": 4.5, "hole_frohlich_coupling": 6.06, "hole_polaron_binding_meV": null, "hole_polaron_mass_m_e": null, "mean_longitudinal_polar_phonon_meV": 67}, "ground_state": {"method": "r²SCAN", "program": "dft", "energy_above_hull_meV_per_atom": 6, "magnetic_order": "none"}, "notes_on_the_results": {"notes": ["ε∞ is 3.55 and ε₀ is 10.0, and 1/ε∞ − 1/ε₀, as a mean over directions, is 0.182. The longitudinal polar modes that screen most lie between 34 and 134 meV. One mean stands for them only roughly.", "Electrons, at Γ: the conductivity mass is 1.9, and α uses ⟨√m⟩² = 1.9. Summed over the polar modes, α is 3.74, and with a mean phonon of 67 meV the length √(ħ/2mω) is 5.4 Å. The polaron is bound by 266 meV, and its mass is 4.5. So heavy a carrier, with so short a length, may really be a small polaron, which this model doesn't describe.", "Holes, at Γ: the conductivity mass is 4.7, and α uses ⟨√m⟩² = 5.2. Summed over the polar modes, α is 6.06, and with a mean phonon of 68 meV the length √(ħ/2mω) is 3.3 Å. The polaron is bound by 461 meV, and its mass is 67. With the band's anisotropy, the coupling is taken to add to the polaron's mass as α = 7.00 would in a round band. By direction and band, the masses run from about 3.3 to 11 or more, so one mass stands for them only roughly. The polaron's binding and mass count as no value, since so strongly coupled a carrier may well trap itself and hop, which a large polaron's model doesn't describe."]}, "run_times": {"this_property": ["r²SCAN DFPT Γ-point phonons, permittivity and Born charges with their ground state (12 atoms, 4×4×4 k-mesh, further k-points of its own for the field's response): 20 s on 16 vCPUs (AMD EPYC).", "r²SCAN single point with band energies (12 atoms, 4×4×4 k-mesh, bands at 49 k-points): 13 s on 4 vCPUs (AMD EPYC).", "Together these used 6.2 vCPU-minutes."]}}